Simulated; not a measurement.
{"formula": "Li2CeAcSe4", "space_group": "P2/m", "property": "effective masses", "method": {"name": "r²SCAN+rVV10 without spin–orbit coupling or phonons, as the bare bands' conductivity masses, averaged over each edge's carriers at 300 K", "program": "The DFT code and BoltzTraP2 26.3.1"}, "notes": ["A carrier's mass is the harmonic mean over directions.", "The distance to the next band is the least at one k-point, among the states within 0.1 eV of the edge.", "A density-of-states mass is that of one band with both spins which would hold as many carriers.", "Spin–orbit coupling on its heavy atoms can change the masses markedly.", "The moments are held in their order, which a real crystal may have lost at 300 K. Another order, even of nearly the same energy, can halve or double a heavy mass.", "Values are capped at 50 mₑ. A heavier mass is only rough, and the interpolation's noise can make it far too light.", "Coordinates of k are in the reciprocal axes of the conventional cell.", "The remaining notes are on the crystal's structure and ground state.", "r²SCAN leaves the 4f electron of trivalent Ce at the Fermi level, which can make an insulator a metal. A partly filled 4f shell has several states in r²SCAN, and a calculation can end in one that is up to 0.1 eV per atom above the lowest.", "r²SCAN+rVV10 can choose the wrong magnetic order, or give one to a crystal that really has none."], "caution": "Some of these results are doubtful; see the notes after them.", "structure": {"cell": {"a": 6.951, "b": 4.327, "c": 7.503, "beta": 111.12}, "sites": [["Li", "1a", 0, 0, 0], ["Li", "1f", 0, 0.5, 0.5], ["Ce", "1e", 0.5, 0.5, 0], ["Ac", "1g", 0.5, 0, 0.5], ["Se", "2m", 0.2382, 0, 0.7549], ["Se", "2n", 0.234, 0.5, 0.2347]], "relaxed_in": "r²SCAN+rVV10", "starting_structure": "a calculated one from the Alexandria database"}, "values": {"electron_mass_mₑ": 3.2, "electron_masses_by_direction_mₑ": {"along b": 2.5, "at 10° from a": 2.7, "at 10° from the normal to the ab plane": 5.6}, "electron_density_of_states_mass_mₑ": 1.4, "effective_density_of_conduction_states_at_300_K_per_cm3": 4e+19, "conduction_bottom_at": "zone-boundary point k = (0.5, 0.5, −0.5)", "distance_to_the_next_conduction_band_of_its_spin_eV": 0.03, "distance_to_the_conduction_bottom_of_the_other_spin_eV": 0.11, "hole_mass_mₑ": "over 50", "hole_masses_by_direction_mₑ": {"along b": 27, "along a": "over 50", "normal to the ab plane": "over 50"}, "hole_density_of_states_mass_mₑ": 17, "effective_density_of_valence_states_at_300_K_per_cm3": 1.7e+21, "valence_top_at": "zone-boundary point k = (0, 0.5, 0)", "distance_to_the_next_valence_band_of_its_spin_eV": 1.24, "distance_to_the_valence_top_of_the_other_spin_eV": 1.25}, "ground_state": {"method": "r²SCAN+rVV10", "program": "dft", "energy_above_hull_meV_per_atom": 66, "magnetic_order": "ferromagnetic", "kind_of_order_is_decided_in_this_method": false}, "notes_on_the_results": {"notes": ["The valence band comes within 0.02 eV of its top at the zone-boundary point k = (0.5, 0.5, −0.5) too.", "Holes, whose edge lies at the zone-boundary point k = (0, 0.5, 0): 27.3 mₑ along b, 490 along a and 2700 normal to the ab plane, with a harmonic mean of 77. Their band comes within 0.02 eV of that edge at the zone-boundary point k = (0.5, 0.5, −0.5), where the gap counts as direct. Their density-of-states mass, that of one band with both spins which would hold as many carriers as all their valleys do, is 16.8 mₑ. At the edge's own wavevector, the next band of its spin lies 2.13 eV lower. Among the states within 0.1 eV of the edge, that vertical distance falls to about 1.24 eV. The other spin's edge lies about 1.25 eV lower.", "HSE06 puts the valence top at Γ, so the holes' masses may differ from these.", "The gap of these bands, 0.85 eV, is well under HSE06's, 2.45, so their edges may be other states than the real ones, or have other shapes.", "The conduction band may be cerium's 4f, which r²SCAN misplaces.", "The remaining notes are on the crystal's structure and ground state.", "The magnetic order is undecided, since the lowest states are too close to rank with confidence.", "The magnetic order is in doubt, since the runs that ranked the orders may have filled the orbitals differently.", "Beside the open 4f shell of trivalent Ce, the gap in r²SCAN+rVV10 usually opens at the 4f levels, and one of this size was typically a third of HSE06's in our tests."], "on_the_method": {"known_error": "We have no test on magnets or on bands as narrow as its electrons' and holes', whose masses depend strongly on the functional, and whose real carriers often hop as small polarons."}}, "run_times": {"this_property": ["r²SCAN+rVV10 single point with band energies, 5 runs (8 atoms, 200 k-points, spin-polarised): from 59 s (bands at 72 k-points) to 1.8 min (bands at 320 k-points) on 16 vCPUs (Intel Xeon), summing to 7.3 min.", "BoltzTraP2, band interpolation and Boltzmann transport (8 atoms, 8 bands, 578 irreducible k-points): 10 s on 4 vCPUs (AMD EPYC).", "Together these used 2.0 vCPU-hours."]}}